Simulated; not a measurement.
{"formula": "RhPtAu2Bi6", "space_group": "P2_1/c", "property": "relaxed structure and formation energy", "method": {"name": "r²SCAN+rVV10", "program": "dft"}, "notes": ["A learned potential took the relaxation's first steps, and DFT finished it. No distortion of lower symmetry was looked for, except any that an order of spins or orbitals brings, so the crystal may be unstable against one.", "The values with spin–orbit coupling rest on a further run, with no atom moved. All the others leave it out. In our tests on four compounds of Pb, formation energies lay 0.12 eV per atom below measured enthalpies on average without the coupling, and 0.03 below with it.", "The hull is built from a list of measured and predicted phases of these elements, in the same method. Most of those were relaxed by a learned potential and then loosely by DFT, which in a few left the potential's cell as it was.", "In our tests the cohesive energies of 22 transition metals missed by 0.4 eV per atom on average, and a compound carries its elements' errors in proportion.", "Without spin–orbit coupling, which lowers free atoms of Tl, Pb, Bi and Po, the cohesive energy is too high.", "The states at the Fermi level are averaged over about 0.1 eV.", "A label such as Bi1 counts that element's sites, in the structure's order.", "The formation energy is relative to fcc Rh, fcc Pt, fcc Au and rhombohedral Bi.", "Our list of phases has no other structure of this formula, so none was compared."], "structure": {"cell": {"a": 7.374, "b": 6.849, "c": 12.09, "beta": 125.3}, "sites": [["Rh", "2a", 0, 0, 0], ["Pt", "2d", 0.5, 0, 0.5], ["Au", "4e", 0.1623, 0.1691, 0.701], ["Bi", "4e", 0.1004, 0.1724, 0.416], ["Bi", "4e", 0.2637, 0.6439, 0.4175], ["Bi", "4e", 0.4243, 0.5147, 0.7471]], "relaxed_in": "r²SCAN+rVV10", "before_relaxation": {"source": "a calculated one from the Alexandria database", "space_group": "P2_1/c", "cell": {"a": 7.539, "b": 6.879, "c": 12.249, "beta": 125.53}, "sites": [["Rh", "2a", 0, 0, 0], ["Pt", "2d", 0.5, 0, 0.5], ["Au", "4e", 0.1668, 0.1755, 0.7083], ["Bi", "4e", 0.1011, 0.1673, 0.4202], ["Bi", "4e", 0.2637, 0.6403, 0.4171], ["Bi", "4e", 0.4238, 0.5233, 0.746]]}}, "values": {"formation_energy_eV_per_atom": -0.072, "energy_above_hull_meV_per_atom": 82, "cohesive_energy_eV_per_atom": 3.56, "band_gap_eV": 0.0, "states_at_fermi_level_per_eV_per_atom": 0.48, "unenhanced_sommerfeld_coefficient_mJ_per_K2_per_mol_of_atoms": 1.12, "density_g_per_cm3": 12.97, "volume_Å3_per_atom": 24.91, "magnetic_order": "none", "formation_energy_with_spin_orbit_eV_per_atom": -0.006, "band_gap_with_spin_orbit_eV": 0.0, "states_at_fermi_level_with_spin_orbit_per_eV_per_atom": 0.46, "dimensions_of_bonding": 3, "is_polar": false, "nearest_neighbours_Å": {"Rh–Bi": 2.73, "Pt–Bi": 2.77, "Au–Bi": 2.84}, "neighbours": {"Rh": "6 Bi (2 at 2.73, 2 at 2.81 and 2 at 2.83 Å) and 2 Au at 3.02 Å", "Pt": "6 Bi (4 at 2.77 and 2 at 2.82 Å) [octahedron, angles 83 to 97°]", "Au": "7 Bi at 2.84 to 3.20 Å and 1 Rh at 3.02 Å", "Bi1": "1 Rh at 2.73 Å, 1 Pt at 2.77 Å, 3 Au (1 at 2.84, 1 at 3.08 and 1 at 3.20 Å) and 1 Bi at 3.32 Å", "Bi2": "1 Pt at 2.82 Å, 1 Rh at 2.83 Å, 2 Au at 2.89 and 3.12 Å and 1 Bi at 3.32 Å", "Bi3": "1 Pt at 2.77 Å, 1 Rh at 2.81 Å and 2 Au at 2.90 and 2.93 Å"}, "shortest_distances_of_other_pairs_Å": {"Pt–Au": 3.74}, "lowest_mixture_of_other_formulas": [{"formula": "AuBi", "space_group": "P6_3/mmc", "share_of_atoms": 0.4, "formation_energy_eV_per_atom": -0.004, "structure_is_from": "Alexandria"}, {"formula": "PtBi2", "space_group": "Pbca", "share_of_atoms": 0.3, "formation_energy_eV_per_atom": -0.274, "structure_is_from": "the Materials Project"}, {"formula": "RhBi2", "space_group": "P2_1/c", "share_of_atoms": 0.3, "formation_energy_eV_per_atom": -0.232, "structure_is_from": "the Materials Project"}], "energy_above_that_mixture_meV_per_atom": 82}, "notes_on_the_results": {"notes": ["No lower state came from starting with parallel or opposed spins."], "on_the_method": {"known_error": "On compounds with a large volume per atom in our tests, it missed measured formation enthalpies by 0.06 eV per atom and volumes by 1.7% on average. Its competing phases and elements may have used any of our builds. Put on one zero, their energies agreed within 0.13 meV per atom in nine of ten, but about one magnetic run in fifty ended in another state."}}, "run_times": {"relaxation_and_ground_state": ["The learned potential PET-MAD, first guess at the structure, which DFT may not use (20 atoms): 15 s on 4 vCPUs (AMD EPYC).", "r²SCAN+rVV10 single point, 13 runs: from 6 s (20 atoms, 72 k-points, light settings) to 85 s (40 atoms, 36 k-points, spin-polarised, light settings) on 16 vCPUs, summing to 5.6 min.", "r²SCAN+rVV10 relaxation (20 atoms, 72 k-points, 7 steps): 27 s on 16 vCPUs (AMD EPYC).", "r²SCAN+rVV10 single point with band energies (20 atoms, 96 k-points, bands at 160 k-points): 67 s on 16 vCPUs (Intel Xeon).", "r²SCAN+rVV10 single point with density of states (20 atoms, 48 k-points, 384-point k-mesh for the density of states): 49 s on 16 vCPUs (Intel Xeon).", "r²SCAN+rVV10+SOC single point with density of states (20 atoms, 48 k-points, 384-point k-mesh for the density of states): 2.9 min on 16 vCPUs (Intel Xeon).", "Together these used 2.9 vCPU-hours."]}}